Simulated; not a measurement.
{"material": "amorphous SiO₂/largely crystalline HfO₂ with an oxide layer of 75% Mo and 25% Tc", "family": "dipole layers between amorphous silica and largely crystalline hafnia", "design": {"dopant": "Tc", "codopant": "Mo", "share": 75}, "added_cations_1e14_per_cm2": {"Mo": 5.44, "Tc": 1.81}, "method": "Learned potentials made this structure. NEP89 quenched the two films, and PET-MAD relaxed them, and then, with every mass set to 25 u, melted the middle of the stack at 5000 K, held it at 3200 K for 4.5 ps, cooled it to 1400 K in 9 ps and then to 100 K, and relaxed it. r²SCAN at 500 eV (PAW, Γ point, dipole correction) then relaxed it for up to 12 steps, towards 0.12 eV/Å. Atoms tagged 0 stayed where the potentials put them, and those tagged 2 moved as one body. The undoped stacks' and crystalline oxides' values were calculated beforehand in the DFT code, with the same PAW files. A threshold shift is the vacuum step of a blank, which is the same stack with a layer of HfO₂, less this stack's. In trials with Tc alone, no chain of bonds joined the silica to the hafnia in 8 of 11 cells. The shift of such a cell is that of two separate faces with the oxide between them, and not of a bonded gate stack.", "check_against_measurements": "This method missed its check: for six elements, differences between mean shifts were 0.32 V off, where 0.25 was allowed and predicting no change gives 0.44. That supports a large change's direction, and not its size. The other quantities are unchecked. No measured shift was compared for Mo. No measured shift was compared for Tc.", "limits": "There is no silicon channel, gate metal or fixed charge, and the layer was put at the interface by hand. The potentials have no explicit long-range electrostatics. PET-MAD's energies favour large dipoles more than r²SCAN's do, so it probably exaggerates differences between layers. The slab's free faces can set its gap. The melt's height is fixed by an assumed volume for each oxide, which the added thickness mostly repeats.", "note": "This is one small glass. Its step scatters from glass to glass by 0.6 to 1.2 V, depending on the layer, so only the mean of many is a prediction. A state's shares are as the DFT code divides it among the atoms, and another division would give other shares.", "zero_of_the_shifts": "The blank only adds HfO₂ to HfO₂, which should shift nothing, yet its vacuum step lies 0.26 ± 0.05 V from that of the stack with no layer, for an unknown cause. So the zero of these shifts is unsure by about that much, and those from the blank were mostly more negative than the measured ones.", "r2SCAN": {"vacuum_step_hafnia_less_silica_eV": -0.649, "slab_gap_eV": 0.972, "highest_filled_state_shares": {"O": 0.95, "Si": 0.0, "Hf": 0.04, "Mo": 0.0, "Tc": 0.0}, "lowest_empty_state_shares": {"O": 0.48, "Si": 0.01, "Hf": 0.0, "Mo": 0.04, "Tc": 0.46}, "threshold_shift_V": -0.974, "largest_force_left_eV_per_angstrom": 0.071, "dopants": {"Mo": {"effective_coordination_number": 3.94, "oxygen_bond_angstrom": 1.782, "share_of_its_oxygens_on_Si": 0.04, "share_of_its_oxygens_on_Hf": 0.5}, "Tc": {"effective_coordination_number": 4.05, "oxygen_bond_angstrom": 1.735, "share_of_its_oxygens_on_Si": 0.22, "share_of_its_oxygens_on_Hf": 0.11}}, "Si_O_Si_bridges": 46, "oxygens_on_one_Si": 4, "O_O_bonds": 0}, "structure_from_the_learned_potentials": {"cell_angstrom": [10.5, 10.5, 31.0], "elements": "O Si O Si O O O Si Si Si Si O O O O O O O Si O O O O O O O O Si Si O O O Si Si Si Si O O O O O Si O Si Si O O Si O O O Si Si Si O O Si O O O O O O O O O O Si Si O O Si O O O O Hf O Hf O Hf O O O O O O O Hf O O O O Hf O Hf Hf Hf Hf Hf O O O O O O O O Hf Hf O O O O O O O O Hf Hf O O Hf O Hf O O Hf O Hf O Hf O O Hf O Hf O Hf Hf O Hf O O O O O Mo O O O Tc O O Mo O O O O Tc O O Mo O Mo O O Mo O O O O O Mo O O O", "tags": "111000110111011110001100110111010010110011110001111000000001000001000001122112111111121221121221221122221211112111222112122222222112112122121122111111111111111111111111111111111", "positions_angstrom": [[8.068, 3.752, 12.062], [3.959, 2.736, 11.94], [6.892, 2.631, 9.855], [8.991, 2.382, 6.314], [5.299, 9.043, 7.213], [9.316, 6.219, 5.228], [1.73, 0.703, 13.238], [8.665, 0.48, 11.374], [4.609, 7.704, 7.796], [1.808, 4.59, 11.132], [2.903, 1.087, 14.274], [1.777, 0.225, 10.503], [9.418, 9.768, 7.576], [10.102, 0.989, 11.9], [6.908, 5.686, 9.675], [1.441, 6.178, 10.82], [4.255, 5.177, 9.594], [3.86, 3.095, 8.101], [1.38, 1.75, 6.673], [6.755, 5.609, 5.22], [2.988, 4.039, 12.05], [4.901, 7.621, 9.385], [10.026, 8.776, 5.227], [5.055, 3.831, 5.962], [5.487, 3.238, 11.891], [8.723, 0.788, 9.785], [8.08, 2.36, 7.668], [5.419, 6.222, 10.076], [10.351, 5.776, 11.067], [9.565, 6.938, 11.856], [10.437, 7.407, 7.426], [7.394, 1.255, 12.014], [5.292, 5.45, 5.894], [2.692, 6.386, 6.245], [2.742, 1.03, 9.454], [8.342, 5.941, 8.854], [7.591, 2.776, 14.716], [9.589, 5.433, 9.691], [0.071, 2.704, 6.586], [8.96, 0.892, 5.61], [1.959, 3.978, 9.635], [1.003, 0.16, 11.936], [0.286, 4.341, 11.745], [9.873, 8.468, 11.424], [9.948, 10.167, 6.077], [8.339, 5.241, 7.413], [8.464, 3.611, 5.395], [7.577, 1.506, 8.912], [8.549, 9.381, 11.653], [0.623, 9.099, 12.218], [3.876, 1.982, 13.354], [4.161, 2.634, 6.579], [5.199, 0.071, 7.728], [8.218, 5.172, 5.794], [0.951, 0.298, 6.075], [2.693, 2.35, 5.908], [10.4, 7.28, 5.795], [2.547, 5.174, 7.338], [3.906, 0.121, 8.706], [10.307, 8.563, 9.85], [8.208, 7.57, 8.695], [5.4, 6.366, 7.261], [3.919, 6.022, 5.211], [6.625, 0.3, 8.436], [1.715, 1.569, 8.236], [3.568, 1.943, 10.57], [4.995, 1.237, 6.602], [9.597, 8.398, 8.425], [3.162, 4.442, 8.666], [3.12, 7.67, 7.139], [1.366, 6.71, 5.393], [6.938, 2.737, 11.466], [0.916, 2.844, 18.073], [1.776, 9.691, 25.785], [1.776, 6.193, 25.789], [8.574, 3.512, 19.765], [4.099, 4.47, 21.609], [1.774, 2.69, 25.785], [6.585, 9.723, 20.629], [0.092, 7.929, 20.218], [1.382, 9.624, 20.507], [0.17, 4.73, 19.894], [5.31, 2.677, 22.131], [2.583, 7.999, 20.086], [2.923, 2.902, 21.367], [4.181, 4.443, 23.776], [5.359, 6.321, 22.075], [9.43, 4.449, 23.774], [2.926, 7.942, 25.361], [5.295, 8.118, 20.184], [2.496, 0.592, 19.654], [9.434, 7.941, 23.776], [8.073, 9.739, 22.022], [2.923, 0.941, 25.358], [6.701, 0.944, 23.972], [1.406, 6.328, 20.434], [0.34, 9.691, 24.256], [5.591, 6.193, 24.26], [3.946, 7.996, 21.684], [9.166, 7.885, 21.647], [9.427, 0.948, 23.773], [1.456, 4.443, 23.971], [9.467, 9.695, 25.724], [9.465, 2.696, 25.725], [7.882, 0.837, 19.991], [9.468, 6.193, 25.731], [5.79, 4.432, 20.33], [7.345, 7.243, 16.253], [2.186, 1.232, 17.696], [9.383, 4.293, 21.625], [6.705, 4.444, 23.97], [0.023, 2.641, 22.108], [0.116, 9.714, 22.152], [7.978, 5.889, 18.762], [4.177, 0.942, 23.775], [7.028, 6.192, 25.788], [4.218, 9.694, 25.733], [0.357, 0.137, 17.561], [6.635, 2.579, 20.444], [8.172, 0.943, 25.357], [5.341, 9.64, 22.192], [4.218, 6.19, 25.729], [8.177, 7.942, 25.36], [1.46, 7.942, 23.969], [2.923, 4.44, 25.359], [7.024, 2.695, 25.786], [6.708, 7.941, 23.971], [5.587, 2.694, 24.259], [7.026, 9.692, 25.786], [9.23, 0.966, 21.713], [0.106, 6.126, 22.09], [5.588, 9.692, 24.26], [8.656, 5.277, 14.43], [5.498, 6.301, 18.323], [0.338, 2.693, 24.256], [7.986, 2.657, 21.959], [8.175, 4.443, 25.359], [1.452, 0.942, 23.969], [3.799, 1.137, 21.551], [0.34, 6.194, 24.26], [5.344, 0.927, 20.271], [6.529, 6.422, 20.318], [4.182, 7.948, 23.778], [4.214, 2.692, 25.728], [2.797, 6.164, 21.911], [2.814, 9.807, 21.912], [1.64, 6.214, 18.051], [4.446, 6.474, 13.382], [8.943, 2.118, 17.674], [3.766, 2.442, 18.063], [2.767, 6.453, 13.219], [8.687, 3.699, 13.848], [2.384, 1.618, 15.686], [3.772, 4.655, 16.883], [9.26, 0.483, 18.34], [10.198, 3.025, 14.118], [3.118, 9.94, 17.015], [4.627, 7.858, 14.623], [7.766, 8.102, 20.186], [3.3, 8.784, 15.685], [1.787, 8.326, 15.234], [3.777, 7.5, 16.979], [5.21, 2.982, 17.111], [3.371, 5.321, 19.669], [9.908, 3.75, 18.423], [3.721, 10.168, 14.536], [9.535, 4.725, 17.097], [3.365, 5.978, 17.946], [6.406, 2.521, 18.303], [5.298, 1.871, 15.862], [6.376, 4.469, 16.467], [4.896, 5.05, 14.168], [8.12, 6.002, 21.58], [6.979, 5.969, 17.294], [8.183, 9.811, 17.776], [10.275, 0.425, 19.99], [5.307, 6.457, 11.682]]}, "structure_after_r2SCAN": {"cell_angstrom": [10.5, 10.5, 31.0], "elements": "O Si O Si O O O Si Si Si Si O O O O O O O Si O O O O O O O O Si Si O O O Si Si Si Si O O O O O Si O Si Si O O Si O O O Si Si Si O O Si O O O O O O O O O O Si Si O O Si O O O O Hf O Hf O Hf O O O O O O O Hf O O O O Hf O Hf Hf Hf Hf Hf O O O O O O O O Hf Hf O O O O O O O O Hf Hf O O Hf O Hf O O Hf O Hf O Hf O O Hf O Hf O Hf Hf O Hf O O O O O Mo O O O Tc O O Mo O O O O Tc O O Mo O Mo O O Mo O O O O O Mo O O O", "tags": "111000110111011110001100110111010010110011110001111000000001000001000001122112111111121221121221221122221211112111222112122222222112112122121122111111111111111111111111111111111", "positions_angstrom": [[8.185, 3.717, 12.088], [4.038, 2.726, 11.895], [6.951, 2.63, 9.875], [8.991, 2.382, 6.314], [5.299, 9.043, 7.213], [9.316, 6.219, 5.228], [1.811, 0.67, 13.256], [8.695, 0.478, 11.387], [4.609, 7.704, 7.796], [1.836, 4.574, 11.15], [3.096, 0.955, 14.191], [1.799, 0.27, 10.522], [9.418, 9.768, 7.576], [10.132, 0.984, 11.93], [6.917, 5.652, 9.646], [1.497, 6.168, 10.843], [4.259, 5.172, 9.587], [3.86, 3.095, 8.101], [1.38, 1.75, 6.673], [6.755, 5.609, 5.22], [3.016, 3.994, 12.055], [4.914, 7.612, 9.381], [10.026, 8.776, 5.227], [5.055, 3.831, 5.962], [5.552, 3.284, 11.86], [8.742, 0.77, 9.792], [8.08, 2.36, 7.668], [5.439, 6.203, 10.039], [10.394, 5.803, 11.05], [9.613, 6.948, 11.858], [10.437, 7.407, 7.426], [7.43, 1.257, 12.03], [5.292, 5.45, 5.894], [2.692, 6.386, 6.245], [2.756, 1.044, 9.448], [8.342, 5.941, 8.854], [8.092, 2.681, 14.7], [9.614, 5.466, 9.684], [0.071, 2.704, 6.586], [8.96, 0.892, 5.61], [1.968, 3.972, 9.646], [1.044, 0.162, 11.961], [0.294, 4.362, 11.747], [9.904, 8.479, 11.426], [9.948, 10.167, 6.077], [8.339, 5.241, 7.413], [8.464, 3.611, 5.395], [7.596, 1.496, 8.919], [8.581, 9.382, 11.663], [0.664, 9.099, 12.206], [4.016, 1.889, 13.259], [4.161, 2.634, 6.579], [5.199, 0.071, 7.728], [8.218, 5.172, 5.794], [0.951, 0.298, 6.075], [2.693, 2.35, 5.908], [10.4, 7.28, 5.795], [2.547, 5.174, 7.338], [3.906, 0.121, 8.706], [10.32, 8.556, 9.845], [8.208, 7.57, 8.695], [5.4, 6.366, 7.261], [3.919, 6.022, 5.211], [6.625, 0.3, 8.436], [1.715, 1.569, 8.236], [3.626, 1.962, 10.522], [4.995, 1.237, 6.602], [9.597, 8.398, 8.425], [3.162, 4.442, 8.666], [3.12, 7.67, 7.139], [1.366, 6.71, 5.393], [7.014, 2.752, 11.488], [1.55, 2.651, 18.105], [2.388, 9.504, 25.709], [2.389, 6.006, 25.714], [9.09, 3.469, 19.634], [4.689, 4.246, 21.534], [2.386, 2.503, 25.71], [7.218, 9.549, 20.547], [0.707, 7.741, 20.151], [2.009, 9.413, 20.442], [0.784, 4.508, 19.884], [5.948, 2.501, 22.032], [3.212, 7.774, 20.013], [3.541, 2.656, 21.339], [4.793, 4.256, 23.7], [5.979, 6.124, 21.982], [10.043, 4.261, 23.699], [3.539, 7.754, 25.285], [5.937, 7.938, 20.124], [3.131, 0.355, 19.572], [10.046, 7.754, 23.7], [8.679, 9.58, 21.938], [3.535, 0.754, 25.282], [7.314, 0.756, 23.897], [1.988, 6.127, 20.399], [0.953, 9.504, 24.18], [6.204, 6.005, 24.184], [4.57, 7.798, 21.613], [9.791, 7.727, 21.58], [10.04, 0.76, 23.697], [2.068, 4.256, 23.895], [10.079, 9.508, 25.648], [10.077, 2.508, 25.65], [8.527, 0.687, 19.88], [10.081, 6.006, 25.656], [6.353, 4.267, 20.187], [7.435, 7.203, 15.99], [2.768, 1.075, 17.691], [9.97, 4.103, 21.562], [7.318, 4.257, 23.894], [0.622, 2.454, 22.019], [0.724, 9.51, 22.075], [8.33, 5.883, 18.395], [4.789, 0.755, 23.7], [7.64, 6.005, 25.713], [4.83, 9.506, 25.658], [0.987, -0.068, 17.517], [7.242, 2.423, 20.312], [8.785, 0.756, 25.282], [5.948, 9.489, 22.099], [4.83, 6.003, 25.653], [8.789, 7.755, 25.284], [2.073, 7.755, 23.894], [3.536, 4.253, 25.284], [7.637, 2.508, 25.711], [7.32, 7.754, 23.896], [6.2, 2.507, 24.184], [7.639, 9.504, 25.71], [9.856, 0.794, 21.642], [0.697, 5.96, 22.031], [6.201, 9.504, 24.185], [9.103, 5.179, 14.392], [5.748, 6.222, 18.235], [0.95, 2.506, 24.181], [8.595, 2.479, 21.831], [8.787, 4.256, 25.283], [2.064, 0.755, 23.893], [4.459, 0.912, 21.503], [0.952, 6.006, 24.184], [5.984, 0.75, 20.172], [7.147, 6.235, 20.246], [4.795, 7.761, 23.703], [4.827, 2.505, 25.652], [3.425, 5.958, 21.83], [3.429, 9.595, 21.844], [2.087, 6.074, 18.054], [4.603, 6.389, 13.354], [9.6, 1.952, 17.611], [4.372, 2.256, 18.031], [2.916, 6.385, 13.297], [9.109, 3.62, 13.763], [2.782, 1.454, 15.67], [4.108, 4.392, 16.814], [9.884, 0.301, 18.28], [10.634, 2.962, 13.979], [3.83, 9.811, 16.926], [4.975, 7.855, 14.43], [8.399, 7.916, 20.122], [3.679, 8.667, 15.62], [2.057, 8.416, 15.404], [4.047, 7.204, 16.653], [5.754, 2.79, 17.004], [3.825, 4.984, 19.569], [10.522, 3.565, 18.384], [3.88, 10.015, 14.35], [10.286, 4.603, 17.095], [3.783, 5.712, 17.891], [7.012, 2.359, 18.14], [5.79, 1.677, 15.754], [6.734, 4.372, 16.321], [5.087, 4.991, 14.167], [8.726, 5.808, 21.451], [7.157, 5.96, 17.091], [8.82, 9.629, 17.697], [10.901, 0.223, 19.93], [5.385, 6.418, 11.643]]}, "run_times": ["melt and quench of 2 cells with the learned potential PET-MAD, 64 runs (177 atoms): 2,484 to 8,202 s each on 4 vCPUs (AMD EPYC, Intel Xeon).", "r²SCAN relaxation, 128 runs (177 atoms): 149 to 1,150 s each on 16 vCPUs (AMD EPYC, Intel Xeon).", "HSE06 single point, 4 runs (177 atoms): 838 to 1,922 s each on 16 vCPUs (AMD EPYC, Intel Xeon)."]}